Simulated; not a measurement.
{"formula": "CdSnAs2", "space_group": "I-42d", "property": "relaxed structure and ground state", "method": {"name": "MS2", "program": "VASP 6.6.1", "in_general": "The crystal is relaxed with density functional theory in VASP, a plane-wave PAW code, using MS2, a meta-GGA functional, with spin. DFT starts from a learned potential's guess (PET-MAD or PET-OMat) where that lies near the starting structure, and from the starting structure too where the guess goes far. A few collinear magnetic orders are tried wherever a moment survives, and the relaxation keeps the starting symmetry unless such an order lowers it. All this is at 0 K, for perfectly ordered crystals, without zero-point energy, spin–orbit coupling, a Hubbard U or long-range dispersion forces. VASP gives the energies, forces and stresses, and our own optimiser moves the atoms and the cell, with the stress corrected for the finite cutoff. In our tests, runs on one structure settled in states up to 0.17 eV per atom apart, and volumes were up to 8% too small."}, "structure": {"cell": {"a": 6.117, "c": 11.976}, "sites": [["Cd", "4a", 0, 0, 0], ["Sn", "4b", 0, 0, 0.5], ["As", "8d", 0.2538, 0.25, 0.125]], "relaxed_in": "MS2", "starting_structure": "a calculated one from the Materials Project", "before_relaxation": {"space_group": "I-42d", "cell": {"a": 6.146, "c": 12.042}, "sites": [["Cd", "4a", 0, 0, 0], ["Sn", "4b", 0, 0, 0.5], ["As", "8d", 0.2546, 0.25, 0.125]]}}, "values": {"volume_Å3_per_atom": 28.01, "density_g_per_cm3": 5.65, "formation_energy_eV_per_atom": -0.103, "band_gap_eV": 0.0, "magnetic_order": "none"}, "notes_on_the_results": {"notes": ["Relaxed CdSnAs₂: space group I-42d, 8 atoms in the primitive cell, 28.01 Å³ per atom, 5.65 g/cm³", "Neighbours: Cd has 4 As at 2.64 Å [CdAs₄ tetrahedron]. Sn has 4 As at 2.62 Å [SnAs₄ tetrahedron]. As has 2 Sn at 2.62 Å and 2 Cd at 2.64 Å.", "Formation energy: −0.103 eV per atom, from hcp Cd (space group P6_3/mmc), white Sn (space group I4_1/amd; MS2 puts this form 43 meV per atom lower than grey Sn) and grey As (space group R-3m).", "Magnetism: no moments survive from a start with parallel spins.", "Band gap (MS2): none, or under 0.05 eV, as the valence and conduction bands touch or nearly do. They are at most 0.01 eV apart, and the search goes no further. The density of states at the Fermi level, averaged over about 0.1 eV, is under 0.02 per eV per atom."]}, "run_times": {"this_calculation": ["VASP, MS2 single point, 3 runs (8 atoms): from 3.0 min (3×3×3 k-mesh, spin-polarised, light settings) to 9.4 min (5×5×5 k-mesh) on 4 vCPUs, summing to 17 min.", "The learned potential PET-OMat, finite-difference Hessian to precondition DFT's relaxation (8 atoms): 11 s on 4 vCPUs (AMD EPYC).", "VASP, MS2 relaxation (8 atoms, 75 k-points, 3 steps): 2.7 min on 16 vCPUs (AMD EPYC).", "VASP, MS2 single point with band energies (8 atoms, 5×5×5 k-mesh, bands at 300 k-points): 17 min on 16 vCPUs (AMD EPYC).", "Together these used 6.4 vCPU-hours."]}}